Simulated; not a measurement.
{"formula": "HgTe", "space_group": "P3_221", "property": "surface energy and band edges", "of": {"face": "(1 1 -2 0)", "terminations": ["Te, with 2 Hg (out of 3 Hg) at 1.65 Å and Te at 2.28 Å beneath it as cut", "Hg (out of 3 Hg), with 2 Te at 0.33 Å and 3 Hg at 2.30 Å beneath it as cut"]}, "method": {"name": "r²SCAN+rVV10 on a slab, with HSE06 for the band edges that are marked so", "program": "dft", "known_error": "In our tests on ten faces, ionisation energies were on average 0.4 eV off in HSE06 and 0.8 in r²SCAN, and up to 1.1 and 1.7 too low (MgO), and seven faces' affinities 0.3 and 0.4 eV off on average, and up to 0.9 and 1.2; the surface energy is untested."}, "notes": ["The cut isn't flat, but goes round some atoms.", "The cut breaks 9.9 Hg–Te (3.19 Å) bonds per nm², for the two new faces together.", "The slab's two sides differ, so its energy and stress are their means, and any pair of numbers is in the order of the terminations.", "The slab is bare and stoichiometric. A learned potential (PET-OMat) chose its cut and starting positions, from which r²SCAN+rVV10 relaxed it, with its middle held. A reconstruction may have been missed.", "The values leave out spin–orbit coupling.", "The remaining notes are on the crystal's structure and ground state.", "Without spin–orbit coupling, a narrow gap in r²SCAN+rVV10 of a compound of Sb, Te, Hg or Tl can be too wide as well as too narrow."], "structure": {"cell": {"a": 4.558, "c": 10.284}, "sites": [["Hg", "3a", 0.3374, 0, "2/3"], ["Te", "3b", 0.4695, 0, "1/6"]], "relaxed_in": "r²SCAN+rVV10", "starting_structure": "a calculated one from the Materials Project", "slab": {"atoms": 48, "thickness_A": 18.2, "surface_cell": {"a": 7.89, "b": 10.28, "gamma": 90.0}}}, "values": {"mean_surface_energy_J_per_m2": 0.34, "ionisation_energy_eV": [5.16, 4.91], "electron_affinity_eV": [4.47, 4.23], "ionisation_energy_hse06_eV": [5.35, 5.08], "electron_affinity_hse06_eV": [4.4, 4.13], "mean_tensile_surface_stress_averaged_over_directions_N_per_m": 0.1, "outer_atoms_move_out_from_slab_middle_A": [{"Te": 0.05}, {"Hg": -0.43}]}, "measured": ["Measured on HgTe (F-43m): electron affinity 5.5 eV.", "Measured on HgTe (F-43m): ionisation energy 5.5 eV (photoelectric threshold)."], "ground_state": {"method": "r²SCAN+rVV10", "program": "dft", "energy_above_hull_meV_per_atom": 9, "magnetic_order": "none"}, "notes_on_the_results": {"notes": ["The remaining notes are on the crystal's structure and ground state.", "The crystal lies 9 meV per atom above another structure of this formula, a measured one (COD 1537778) in space group F-43m."]}, "run_times": {"this_property": ["The learned potential PET-OMat, first guess at the structure, which DFT may not use (6 atoms): 8 s on 4 vCPUs (AMD EPYC).", "The learned potential PET-OMat, screening and relaxations of candidate slabs, 3 runs (at most 128 atoms): from 81 s (1 face) to 4.6 min (13 faces) on 16 vCPUs (AMD EPYC), summing to 7.3 min.", "r²SCAN+rVV10 relaxation in a fixed cell, 6 runs (cell with vacuum): from 51 s (24 atoms, 15 k-points, 6 steps) to 1.8 min (42 atoms, 10 k-points, 5 steps) on 16 vCPUs (AMD EPYC), summing to 7.4 min.", "r²SCAN+rVV10 single point, 9 runs (cell with vacuum): from 21 s (30 atoms, 8 k-points) to 68 s (42 atoms, 21 k-points) on 16 vCPUs (AMD EPYC), summing to 5.4 min.", "r²SCAN+rVV10 single point, 4 runs: from 25 s (6 atoms, 180 k-points) to 50 s (24 atoms, 8 k-points, cell with vacuum) on 4 vCPUs (AMD EPYC), summing to 2.2 min.", "r²SCAN+rVV10 single point with band energies, 3 runs (cell with vacuum): from 1.8 min (36 atoms, 21 k-points, bands at 18 k-points) to 2.1 min (42 atoms, 21 k-points, bands at 18 k-points) on 16 vCPUs (AMD EPYC), summing to 5.7 min.", "r²SCAN+rVV10 single point with band energies, 2 runs (6 atoms, bands at 1 k-point): 9 s (108 k-points) and 9 s (144 k-points) on 4 vCPUs (AMD EPYC).", "HSE06 single point with band energies (6 atoms, 108 k-points, bands at 4 k-points): 29 s on 16 vCPUs (AMD EPYC).", "HSE06 single point, 3 runs (cell with vacuum): from 15 min (24 atoms, 8 k-points) to 3.3 h (30 atoms, 8 k-points) on 16 vCPUs (AMD EPYC), summing to 3.9 h.", "Together these used 69 vCPU-hours.", "These runs were for 3 cuts of its faces together."]}}